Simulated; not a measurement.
{"formula": "NaSb", "space_group": "P2_1/c", "property": "an insulator's quasiparticle gap, as photoemission measures it", "method": {"name": "G₀W₀, starting from the crystal as relaxed in r²SCAN+rVV10", "program": "dft", "settings": {"start": "HSE06"}, "as_run": ["G₀W₀ from HSE06, by the DFT code, on the structure that r²SCAN+rVV10 relaxed in the DFT code, with the screening's full dependence on frequency and without spin–orbit coupling or phonons."], "by_quantity": ["band gap, least direct gap: G₀W₀ from HSE06"], "in_general": "One step of many-body perturbation theory corrects a starting functional's band edges for screened exchange and correlation. Excitons, phonons and spin–orbit coupling, which usually lower absorption edges, are left out. Started from r²SCAN it averaged 0.1 eV above 24 simple solids' measured gaps, and started from HSE06 0.3, scattering by 0.2. From r²SCAN, shallow filled d levels left gaps too narrow, by 1.4 eV in CuCl and 0.5 in ZnO, probably partly because our basis is incomplete. The DFT code calculates the quasiparticle levels. Our own scripts extrapolate them in plane waves and k-points, interpolate the corrections onto the crystal's denser bands, and for heavy atoms may estimate spin–orbit coupling from its effect in r²SCAN."}, "notes": ["G₀W₀ from HSE06, by the DFT code, on the structure that r²SCAN+rVV10 relaxed in the DFT code, with the screening's full dependence on frequency and without spin–orbit coupling or phonons."], "caution": "Some of these results are doubtful; see the notes after them.", "structure": {"cell": {"a": 6.731, "b": 6.299, "c": 12.37, "beta": 117.12}, "sites": [["Na", "4e", 0.23, 0.0999, 0.3263], ["Na", "4e", 0.233, 0.6625, 0.5404], ["Sb", "4e", 0.2911, 0.1617, 0.6036], ["Sb", "4e", 0.3049, 0.598, 0.2966]], "relaxed_in": "r²SCAN+rVV10", "starting_structure": "a measured one from the Crystallography Open Database"}, "values": {"band_gap_by_G₀W₀_from_HSE06_in_eV": 1.19, "least_direct_gap_by_G₀W₀_from_HSE06_in_eV": 1.38, "excess_of_the_least_direct_gap_over_the_band_gap_by_G₀W₀_from_HSE06_in_eV": 0.19}, "notes_on_the_results": {"notes": ["Band gap by G₀W₀: 1.19 eV, indirect, from a point near k = (0.5, 0.4, 0) to a point near k = (0.26, 0, −0.06). The least direct gap is 1.38 eV, at a point near k = (0.5, 0.4, 0). Here k is in the reciprocal axes of the conventional cell.", "In HSE06, G₀W₀'s two edge states lie 0.92 eV apart. With bare exact exchange in place of HSE06's exchange and correlation they would lie 5.1 eV apart, so screening takes back 3.9 eV. The quasiparticles' weights Z are 0.75 at the top and 0.77 at the bottom.", "Convergence: 16 k-points, with the screening and the empty bands cut off at 100 eV, give an unconverged 1.16 eV. Extrapolating the mesh, from 4 and 16 points, changes that by 0.00 eV. Extrapolating the basis, by runs with harder PAW files and cutoffs of up to 260 eV on a coarser mesh, from r²SCAN, and by a remainder that is fitted to higher cutoffs in small cells, changes it by +0.03 eV. An edge lies between the mesh's points, where the correction is interpolated. The numerical error is about ±0.06 eV, mostly from the basis.", "Spin–orbit coupling changes r²SCAN's gap by under 0.02 eV."], "on_the_method": {"caveats": ["An edge lies between the mesh's points, where the correction is interpolated. The numerical error is about ±0.06 eV, mostly from the basis."], "uncertainty_of_the_calculation": {"band gap": "0.06 eV"}}}, "run_times": {"this_calculation": ["G₀W₀@HSE06 quasiparticle energies with their ground state (16 atoms, 4 k-points, 1,156 bands, 100 eV screening cutoff): 3.3 min on 4 vCPUs (AMD EPYC).", "G₀W₀@HSE06 quasiparticle energies with their ground state (16 atoms, 16 k-points, 1,156 bands, 100 eV screening cutoff): 78 s on 60 vCPUs (AMD EPYC).", "G₀W₀@r²SCAN quasiparticle energies with their ground state, 2 runs (16 atoms, 2 k-points): 51 s (1,156 bands, 100 eV screening cutoff) and 89 s (1,260 bands, 105 eV screening cutoff) on 4 vCPUs (Intel Xeon).", "G₀W₀@r²SCAN quasiparticle energies with their ground state (16 atoms, 2 k-points, 2,367 bands, 165 eV screening cutoff): 28 s on 16 vCPUs (AMD EPYC).", "G₀W₀@r²SCAN quasiparticle energies with their ground state (16 atoms, 2 k-points, 4,564 bands, 260 eV screening cutoff): 3.0 min on 60 vCPUs (AMD EPYC).", "r²SCAN+rVV10 single point with band energies (16 atoms, 48 k-points, bands at 3 k-points): 20 s on 4 vCPUs (Intel Xeon 6975P-C).", "r²SCAN single point, 2 runs (16 atoms): 22 s (24 k-points) and 28 s (90 k-points) on 4 vCPUs.", "r²SCAN single point with band energies, 5 runs (16 atoms, 48 k-points): from 12 s (bands at 10 k-points) to 1.9 min (bands at 65 k-points) on 4 vCPUs, summing to 4.6 min.", "r²SCAN+SOC single point with band energies (16 atoms, 36 k-points, with a search for the band edges over many further k-points): 3 s on one H100 GPU.", "Together these used 5.2 vCPU-hours and 3 s of an H100."]}}